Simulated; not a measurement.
{"formula": "C14H11ClO2", "space_group": "P-1", "property": "refractive index and optical absorption", "method": {"name": "r²SCAN+rVV10 by independent particles, moved to HSE06's gap, without excitons, local fields, phonons or spin–orbit coupling", "program": "dft", "known_error": "In our tests on three crystals of molecules or rare-gas atoms the refractive index was 6 to 9% too high, partly because their relaxed cells are denser than the measured ones."}, "notes": ["Local fields, which are strong in a molecule or a molecular ion, would lower the index most along its bonds, and can halve the birefringence, though they hardly changed a carbonate's.", "The onsets rest on HSE06's gap, which is too narrow in such crystals, and leave out excitons, which lower a real edge and so take back much of that error, or reverse it. In our two tests, that gap lay 0.3 and 0.4 eV above the measured edge of absorption.", "Coordinates of k are in the reciprocal axes of the conventional cell.", "The remaining notes are on the crystal's structure and ground state.", "In a crystal of molecules, the gap in r²SCAN+rVV10 was typically 35 to 45% narrower than by G₀W₀ in our tests."], "structure": {"cell": {"a": 7.134, "b": 7.096, "c": 10.836, "alpha": 88.45, "beta": 87.67, "gamma": 82.99}, "sites": [["C", "2i", 0.0572, 0.1913, 0.0829], ["C", "2i", 0.068, 0.0927, 0.1953], ["C", "2i", 0.0866, 0.8884, 0.7222], ["C", "2i", 0.1074, 0.6965, 0.9506], ["C", "2i", 0.0871, 0.6077, 0.2984], ["C", "2i", 0.2533, 0.7756, 0.7536], ["C", "2i", 0.2629, 0.6835, 0.8691], ["C", "2i", 0.2554, 0.6706, 0.3564], ["C", "2i", 0.2595, 0.6935, 0.4825], ["C", "2i", 0.4199, 0.7425, 0.5395], ["C", "2i", 0.4269, 0.7613, 0.6727], ["C", "2i", 0.416, 0.2349, 0.535], ["C", "2i", 0.4222, 0.2487, 0.6632], ["C", "2i", 0.4167, 0.7046, 0.2846], ["H", "2i", -0.0232, 0.5864, 0.368], ["H", "2i", 0.0264, 0.7132, 0.2311], ["H", "2i", 0.0791, 0.9662, 0.6346], ["H", "2i", 0.1131, 0.6208, 0.0386], ["H", "2i", 0.1261, 0.4746, 0.2499], ["H", "2i", 0.1365, 0.6681, 0.5396], ["H", "2i", 0.1973, 0.0054, 0.2184], ["H", "2i", 0.2792, 0.2086, 0.3947], ["H", "2i", 0.298, 0.2262, 0.7198], ["H", "2i", 0.3939, 0.6002, 0.8941], ["H", "2i", 0.4158, 0.6911, 0.1849], ["O", "2i", 0.2546, 0.2001, 0.4861], ["O", "2i", 0.4195, 0.2339, 0.2776], ["Cl", "2i", 0.2539, 0.1729, 0.9825]], "relaxed_in": "r²SCAN+rVV10", "starting_structure": "a measured one from the Crystallography Open Database"}, "values": {"refractive_index_at_long_wavelengths": 1.85, "electronic_permittivity": 3.42, "refractive_index_at_589_nm": 1.93, "refractive_index_at_589_nm_by_polarisation": {"at 4° from b": 1.62, "at 36° from a": 1.97, "at 38° from c": 2.16}, "birefringence_at_long_wavelengths": 0.434, "birefringence_at_589_nm": 0.539, "abbe_number": 13, "onset_of_direct_absorption_at_1_per_μm_eV": 3.3, "onset_above_band_gap_eV": 0.03, "onset_of_direct_absorption_at_10_per_μm_eV": 3.39, "direct_absorption_at_589_nm_per_μm": 0, "efficiency_of_an_ideal_solar_cell_0.5_μm_thick_by_direct_absorption_percent": 2.0}, "ground_state": {"method": "r²SCAN+rVV10", "program": "dft", "energy_above_hull_meV_per_atom": 197, "magnetic_order": "none"}, "notes_on_the_results": {"notes": ["Every transition is moved up by 0.73 eV, which makes the least direct gap 3.28 eV, as in HSE06. That is also its band gap, to within 0.02 eV.", "The transition across r²SCAN+rVV10's least direct gap, at the zone-boundary point k = (0, 0.5, 0.5), is forbidden or nearly so: its Kane energy 2|p|²/m is under 0.01 eV. The first transition at that point whose mean Kane energy is 1 eV or more lies 1.32 eV higher.", "Some polarisation reaches 1 per μm at 3.28 eV, and at 4.29 eV all of them do, a spread of 1.01 eV. The first polarisation lies at 45° from a and the last at 23° from b, 86° apart. In between, the strongest absorption falls back to 0.00 per μm, at 3.85 eV.", "Up to 10 eV, the mean ε₂, smoothed by 0.1 eV, has peaks of 2.3 at 3.5 eV, 4.0 at 4.6 eV, 4.4 at 5.8 eV and 0.90 at 7.7 eV.", "The remaining notes are on the crystal's structure and ground state.", "Its volume ends 9% smaller than in the measured structure from which it began. The calculation leaves out thermal and zero-point expansion."]}, "run_times": {"this_property": ["HSE06 single point with band energies (56 atoms, 24 k-points, bands at 5 k-points): 84 s on 32 vCPUs (AMD EPYC).", "r²SCAN+rVV10 single point with independent-particle optics (56 atoms, 36 k-points, 18-point k-mesh for the optics, 219 bands, k·p interpolation between the k-points): 22 s on 16 vCPUs (Intel Xeon).", "r²SCAN+rVV10 single point with independent-particle optics (56 atoms, 36 k-points, 1 k-point for the optics, 78 empty bands): 32 s on 16 vCPUs (Intel Xeon).", "Together these used 59 vCPU-minutes."]}}